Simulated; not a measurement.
{"formula": "MgTi2Pt2CuZn2", "space_group": "P-4m2", "property": "orbital make-up of the electronic states", "method": {"name": "r²SCAN, with Löwdin's projections of the states", "program": "our DFT code", "known_error": "In our tests on 61 crystals, our DFT code and VASP agreed within 0.05 eV on a centre and 1 point on a share nine times in ten, but another choice of orbitals often changes a share by 10 to 60% of itself, and typically moves a centre by 0.1 eV, or by 0.3 for an early metal's d and 0.7 for a metal's p."}, "notes": ["Our DFT code projects the states on free atoms' orbitals, made orthogonal by Löwdin's method, and our own script averages over energy, so counts and shares are approximate.", "A shell's centre is the mean energy of the middle 80% of its filled states, over all its element's atoms, and its marks are the means around their 10% and 90% points. Its count includes its share of the bonds, so a formally empty shell has one too.", "In our tests against measurement (in arXiv:1505.05245 and arXiv:2007.11150), r²SCAN put the d states of Zn and Cd 1.6 to 3.2 eV too high.", "Energies are from the Fermi level, and states are counted down to −12 eV, or −17 for Ti 3d and Zn 3d. A shell may have gaps between its marks, so its centre is a mean and needn't be a level. Weight in a distant band can pull a mark far out, and the centre too.", "Densities of states are of both spins, and are converged to about 5%, except beside narrow peaks and in dips. Those at the Fermi level are averaged over about 0.1 eV, so beside a steep edge they take in its tail.", "The rest of the states lies in shells that aren't named, such as most elements' outer s, or in no orbital, as between the atoms. Most metals' empty p shells aren't projected on, so their neighbours' counts and shares take in part of that weight.", "These states are calculated without spin–orbit coupling, which would split Pt 5d."], "values": {"filled_shells": {"Ti 3d": {"electrons_per_atom": 3.1, "centre_eV": -1.93, "lower_mark_eV": -5.1, "upper_mark_eV": -0.2}, "Pt 5d": {"electrons_per_atom": 9.0, "centre_eV": -3.87, "lower_mark_eV": -5.6, "upper_mark_eV": -2.5}, "Cu 3d": {"electrons_per_atom": 9.7, "centre_eV": -3.16, "lower_mark_eV": -4.2, "upper_mark_eV": -2.3}, "Zn 3d": {"electrons_per_atom": 10.0, "centre_eV": -7.27, "lower_mark_eV": -7.5, "upper_mark_eV": -6.6}}, "states_at_the_fermi_level_per_eV_per_atom": 0.54, "mean_states_per_eV_per_atom_in_ranges_from_the_fermi_level": {"−1.5 to 0 eV": 0.59, "−0.3 to 0 eV": 0.68, "0 to 0.3 eV": 0.4, "0 to 1.5 eV": 0.59}, "shares_at_the_fermi_level_percent": {"Ti 3d": 69, "Cu 3d": 6, "Pt 5d": 6, "the rest": 18}, "states_at_the_fermi_level_per_eV_per_atom_of_its_element": {"Ti 3d": 1.48, "Pt 5d": 0.14, "Cu 3d": 0.28, "Zn 3d": 0.009}}, "structure": {"cell": {"a": 4.353, "c": 6.201}, "sites": [["Mg", "1a", 0, 0, 0], ["Ti", "2g", 0, 0.5, 0.2651], ["Pt", "1b", 0.5, 0.5, 0], ["Pt", "1d", 0, 0, 0.5], ["Cu", "1c", 0.5, 0.5, 0.5], ["Zn", "2g", 0, 0.5, 0.7426]], "relaxed_in": "r²SCAN", "starting_structure": "a calculated one from the Open Quantum Materials Database"}, "ground_state": {"method": "r²SCAN", "program": "our DFT code", "energy_above_hull_meV_per_atom": 71, "magnetic_order": "none"}, "notes_on_the_results": {"notes": ["Within 1.5 eV of the Fermi level the density of states, per eV and atom and averaged over about 0.1 eV, is highest (2.08) at the upper end of that range. Within 1.5 eV of the Fermi level it is lowest (0.071) at +0.45 eV."]}, "run_times": {"this_property": ["Our DFT code, r²SCAN single point with density of states (8 atoms, 384 k-points, 2,475-point k-mesh for the density of states): 65 s on 4 vCPUs (AMD EPYC)."]}}